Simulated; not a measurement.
{"formula": "CuAuAl2Te4", "space_group": "I-4", "property": "band gap under pressure", "method": {"name": "r²SCAN+rVV10, from cells of slightly less and more volume with the shape and atoms relaxed, at 0 K", "program": "dft", "known_error": "In our tests of r²SCAN on nine mostly stiff crystals without moments, the gap's dE/d ln V was on average 1.0 eV from the measured one and its dE/dP 7 meV per GPa, though a soft crystal's error per GPa can be many times that."}, "notes": ["The slopes leave out spin–orbit coupling, which can change them.", "The remaining notes are on the crystal's structure and ground state.", "r²SCAN+rVV10 puts Cu's and Ag's filled d levels too high, so such a compound's gap is typically 0.6 to 1.1 eV too narrow, and can close.", "With spin–orbit coupling a gap in r²SCAN+rVV10 is usually too narrow, so it needn't be nearer the real one than the gap without."], "structure": {"cell": {"a": 6.12, "c": 12.072}, "sites": [["Cu", "2a", 0, 0, 0], ["Au", "2c", 0, 0.5, 0.25], ["Al", "2b", 0, 0, 0.5], ["Al", "2d", 0, 0.5, 0.75], ["Te", "8g", 0.2388, 0.2521, 0.88]], "relaxed_in": "r²SCAN+rVV10", "starting_structure": "a calculated one from the Open Quantum Materials Database"}, "values": {"gap_slope_with_pressure_meV_per_GPa": 96.4, "gap_slope_with_log_volume_eV": -5.67, "least_direct_gap_slope_with_log_volume_eV": -5.67, "hydrostatic_bulk_modulus_GPa": 58.8}, "ground_state": {"method": "r²SCAN+rVV10", "program": "dft", "energy_above_hull_meV_per_atom": 24, "band_gap_eV": 1.29, "band_gap_with_spin_orbit_eV": 1.14, "magnetic_order": "none"}, "notes_on_the_results": {"notes": ["With 2% less and more volume (steps of 0.02 in ln V), and the shape and atoms relaxed, the pressure changes by +1.23 and −1.12 GPa, which is a bulk modulus of 58.8 GPa. Each 1% of volume changes a by 0.34% and c by 0.32%.", "The r²SCAN+rVV10 gap changes by +115 meV when squeezed and by −111 meV when stretched, so dE/d ln V is −5.67 eV and dE/dP is 96.4 meV per GPa.", "The gap stays direct, so the least direct gap has nearly the same slope."]}, "run_times": {"this_property": ["r²SCAN+rVV10 relaxation in a fixed cell, 5 runs (8 atoms, 200 k-points): from 9 s (1 step) to 17 s (3 steps) on 16 vCPUs (AMD EPYC), summing to 70 s.", "r²SCAN+rVV10 single point with band energies, 3 runs (8 atoms, bands at 37 k-points): from 19 s (36 k-points) to 28 s (4×4×4 k-mesh) on 4 vCPUs, summing to 67 s.", "Together these used 23 vCPU-minutes."]}}